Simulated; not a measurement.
{"formula": "Rb3InS3", "space_group": "C2/m", "property": "lattice thermal conductivity", "of": {"temperature_K": 600}, "method": {"name": "the phonons' Boltzmann equation with three-phonon, four-phonon and isotope scattering, and wave-like tunnelling between branches, on forces from r²SCAN+rVV10", "program": "The DFT code, phono3py 4.13 and FourPhonon 1.3, with our own scripts for the force constants", "known_error": "In our tests near 300 K, some in PBEsol, crystals that were too anharmonic for this method or had imaginary modes came out at 0.3 to 4 times the measured value."}, "notes": ["The crystal is taken as perfectly ordered, and any mixing of its elements on one kind of site, as in a solid solution, would usually lower the conductivity, and greatly if their masses differ widely.", "An element's sites are numbered in the order in which the structure lists them.", "Wavevectors q are in the reciprocal axes of the conventional cell. After ≡ comes the shortest equivalent one.", "The remaining notes are on the crystal's structure and ground state.", "The gap in r²SCAN+rVV10 is typically 20 to 30% too narrow, by our tests."], "caution": "Some of these results are doubtful; see the notes after them.", "structure": {"cell": {"a": 8.958, "b": 13.479, "c": 7.861, "beta": 101.36}, "sites": [["Rb", "4g", 0, 0.1768, 0], ["Rb", "4h", 0, 0.2465, 0.5], ["Rb", "4i", 0.3887, 0, 0.1458], ["In", "4i", 0.176, 0, 0.6486], ["S", "4i", 0.1013, 0, 0.3213], ["S", "8j", 0.199, 0.351, 0.2228]], "relaxed_in": "r²SCAN+rVV10", "starting_structure": "a calculated one from the Materials Project"}, "values": {"conductivity_W_per_m_K": null}, "ground_state": {"method": "r²SCAN+rVV10", "program": "dft", "energy_above_hull_meV_per_atom": 0, "magnetic_order": "none"}, "notes_on_the_results": {"notes": ["The conductivity isn't settled, since in displacements as large as thermal motion's at 600 K the cubic forces are 32.7% of the harmonic ones, and we trust force constants of the lattice at rest only up to 30%. The fitted force constants give no imaginary phonon.", "Its phonons' widths are on average 14.2% of their frequencies, where we trust this perturbation theory only up to 8%. The solution itself came to 0.43 W/(m K), as a mean over directions. That and the figures below may be far off, and count as no values. In our tests, crystals that were too anharmonic mostly came out at 0.4 to 0.9 times their measured conductivities, but CuI at 4 times. The force constants were fitted to the forces in 100 randomly displaced supercells, with Born charges found by perturbation theory with r²SCAN.", "By direction, the solution came to 0.48 W/(m K) along a, 0.36 along b and 0.42 along c, and its principal values are 0.36, 0.41 and 0.50. The lowest lies along b.", "The heat capacity is 1.23 MJ/(m³ K). In displacements as large as classical thermal motion's, the cubic forces are 33% of the harmonic ones. The strongest bonds set that figure, which says little of a loosely held atom. Over all the modes, most of which carry little heat, the phonons' widths are on average 14.2% of their frequencies. Four-phonon collisions make 20% of the scattering of those that carry the heat.", "Half of the heat is carried by phonons below 23 cm⁻¹, and nine tenths below 81, in a spectrum that reaches 358 and whose widest gap runs from 180 to 243. Half is carried by free paths of over 7.7 nm, in modes that hold 0.60% of the heat capacity. Half is carried by phonons that are faster than 1.8 km/s, and half by those that live longer than 3.9 ps. These medians follow whichever modes still carry the heat, so more scattering can raise them.", "By frequency, in steps of 20 cm⁻¹ from zero, the shares of the heat are 41, 35, 9, 4, 4, 1 and 1%, with 5% above 140. By branch, counted from the lowest at each wavevector, the first 6 carry 27, 27, 23, 3, 2 and 2%, and the other 36 together 16%.", "These are the 8 modes with the largest shares of the heat on this mesh of 630 wavevectors, each with its number of equivalent wavevectors, its frequency, speed and lifetime, and their joint share: branch 3 at q = (0, 0, 1/9), ×2, 15 cm⁻¹, 3.2 km/s, 16 ps, 3.0%; branch 3 at q = (0, 1/5, 0), ×2, 14 cm⁻¹, 2.8 km/s, 18 ps, 2.8%; branch 3 at q = (1/7, 0, 0), ×2, 19 cm⁻¹, 3.5 km/s, 9.8 ps, 2.8%; branch 2 at q = (0, 0, 1/9), ×2, 9 cm⁻¹, 2.6 km/s, 19 ps, 2.5%; branch 3 at q = (0, 1/5, 1/9), ×4, 22 cm⁻¹, 3.1 km/s, 6.5 ps, 2.2%; branch 1 at q = (1/7, 1/5, −1/9), ×4, 11 cm⁻¹, 2.0 km/s, 15 ps, 2.0%; branch 3 at q = (1/7, 1/5, 0), ×4, 22 cm⁻¹, 3.0 km/s, 5.4 ps, 1.9%; branch 1 at q = (0, 1/5, 1/9), ×4, 9 cm⁻¹, 1.4 km/s, 26 ps, 1.8%. The modes nearest Γ also stand for the longer waves that the mesh misses, so their shares, and those of the lowest frequencies, depend on the mesh. The four-phonon rates are sampled at random, so the lifetime and share of a mode that is scattered mostly that way can be far off.", "It would be 17% higher without four-phonon scattering, the same with one isotope of each element, and the same by relaxation times, which treat every collision as resisting the flow. Tunnelling between modes gives 42% of it, or 0.18 W/(m K), which is left out of the shares of the heat above. Our own correction for the longest sound waves, which phono3py's mesh samples poorly, gives 9% of the conductivity. In grains of 100 nm, whose walls scatter every phonon, it is 0.39 W/(m K), or 91% as much. That includes 0.18 W/(m K) of tunnelling, which was calculated again with the walls' scattering added to the modes' widths. Of the heat in those grains, tunnelling aside, half is carried below 25 cm⁻¹ and nine tenths below 89, and the lowest three branches carry 74%. With tunnelling, the conductivity within such a grain is 0.45 W/(m K) along a, 0.33 along b and 0.38 along c. Tunnelling isn't calculated again for the mean values without four-phonon scattering and with one isotope of each element, but is held at 0.18 W/(m K).", "By the fitted force constants, the lowest optical mode at Γ is 41 cm⁻¹, moving the atoms mostly along b, with 91% of its kinetic energy on Rb (76% on Rb3); and the lowest mode of the waves that double the cell, at q = (1, 0, 1/2) ≡ (0, 1, 1/2), is 16 cm⁻¹, with 73% of its kinetic energy on Rb (48% on Rb3 and 24% on Rb2) and 20% on S (18% on S2). Under 40 cm⁻¹ the fit can be off by tens of cm⁻¹, and can hide a weak instability. A mode can be low because its atoms are heavy, so these shares needn't show which atom is held most loosely.", "At 600 K its phonons are strongly damped. Heat then also shifts their frequencies, which is left out, and can change the value by a third or more.", "A separate calculation of its harmonic spectrum, by frozen waves, found no imaginary mode at its own wavevectors."]}, "run_times": {"this_property": ["Drawing of randomly displaced supercells: 1 s on 4 vCPUs (AMD EPYC).", "r²SCAN+rVV10 single point, 104 runs: from 7 s (42 atoms, 4 k-points) to 33 s (70 atoms, 12 k-points) on 16 vCPUs, summing to 25 min.", "r²SCAN DFPT permittivity and Born charges with their ground state (14 atoms, 36 k-points, further k-points of its own for the field's response): 16 s on 16 vCPUs (AMD EPYC).", "phono3py and FourPhonon, phonon Boltzmann transport with three-phonon scattering and randomly sampled four-phonon processes, after a fit of force constants to given forces (14 atoms, 630 three-phonon q-points): 6.1 min on 16 vCPUs (AMD EPYC).", "Together these used 8.3 vCPU-hours."]}}